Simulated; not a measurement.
{"material": "amorphous Ti₀.₆Ga₀.₄O₁.₈ on 4H-SiC", "family": "amorphous insulators on GaN and silicon carbide", "design": {"channel": "4H-SiC", "host": "Ti", "guest": "Ga", "share": 0.4, "nitrogen": 0}, "what": "one periodic stack of amorphous Ti₀.₆Ga₀.₄O₁.₈ and 4H-SiC(0001), with two interfaces", "formula": "Ga14Ti21C120H24O75Si120", "method": "Quenched from the melt with the learned potential PET-MAD, and partly relaxed in r²SCAN with the channel's inner planes held. The barriers use this stack's line-up, HSE06 edges for the channel, and dielectric-dependent PBE0 edges for the vibrating glass. The channel is two mirrored halves, whose backs are capped with hydrogen and face each other across a gap.", "check_against_measurements": {"summary": "Barriers for holes were compared with 18 photoemission values from three groups, mostly of simple oxides on GaN. A change of insulator within one group's values was 0.63 eV off, against 1.03 eV for predicting no change, but among the metal oxides alone it was hardly better than predicting no change. Barriers for electrons failed the same check (1.6 eV off, no better than no change), and oxynitrides, the interface's own dipole and the other properties are unchecked.", "properties": {"barrier for holes": {"bar": "missed, with an error in a change of 0.63 eV, where 0.5 was allowed and predicting no change gives 1.03", "least_change_taken_as_resolved": "0.65 eV"}}, "failed": {"barrier for electrons": "an error in a change of 1.63 eV, against a bar of 0.50 and 1.60 for predicting no change"}}, "known_limit": "Against 12 measured cases on GaN and SiC, ten of this method's conduction edges were within about 0.8 eV, as often high as low. MgO's was about 3 eV too low, and that of an oxide of Al and Ti 1.5 eV too high. So a change in the barrier for electrons between insulators was no better than predicting none.", "caveats": ["By our own rule, a cell is partly crystallised if its cations' strongest Bragg peak is over half a perfect crystal's. Glassy ones have 0.15 to 0.4 of it, and some lie between.", "The hybrid's gaps of these glasses can miss those of real films by about 2 eV either way. Silica's is 9.9 eV against a measured 8.9 (Afanas'ev and Stesmans, 2000), and MgO's barriers on GaN are 2.3 eV for holes and 0.1 for electrons, against a measured 1.2 and 2.8 (Supardan and colleagues, 2019)."], "quench_ps": 14.1, "partly_crystallised": false, "strongest_bragg_peak_of_the_cations": 0.261, "barriers_ev": {"electrons": -0.241, "holes": 2.259}, "r2scan_gap_at_one_k_point_ev": 1.37, "largest_force_left_ev_angstrom": 0.118, "structure_from_learned_potential": {"lattice_angstrom": [[9.228, 5.328, 0.0], [-9.228, 5.328, 0.0], [0.0, 0.0, 44.389]], "sites_fractional": [["Si", 0.9944, 0.4997, 0.6181], ["Si", 0.1617, 0.8342, 0.6195], ["Si", 0.9969, 0.0016, 0.6166], ["Si", 0.1674, 0.3354, 0.619], ["Si", 0.3307, 0.6691, 0.6167], ["Si", 0.3334, 0.1696, 0.6175], ["Si", 0.4969, 0.5031, 0.6164], ["Si", 0.6664, 0.8399, 0.6168], ["Si", 0.4978, 0.0008, 0.6163], ["Si", 0.6625, 0.3382, 0.6163], ["Si", 0.828, 0.6701, 0.6174], ["Si", 0.8294, 0.1713, 0.6175], ["C", 0.1623, 0.6678, 0.6043], ["C", 0.3297, 0.9995, 0.604], ["C", 0.1655, 0.1682, 0.6038], ["C", 0.3303, 0.502, 0.6032], ["C", 0.4983, 0.8348, 0.6027], ["C", 0.4973, 0.3364, 0.6023], ["C", 0.6635, 0.671, 0.6028], ["C", 0.8322, 0.0057, 0.6028], ["C", 0.6634, 0.1702, 0.6028], ["C", 0.831, 0.5039, 0.6031], ["C", 0.9973, 0.8343, 0.6035], ["C", 0.9995, 0.335, 0.6043], ["Si", 0.1655, 0.6669, 0.5612], ["Si", 0.3322, 0.9996, 0.5611], ["Si", 0.1665, 0.1671, 0.5611], ["Si", 0.3326, 0.5001, 0.5608], ["Si", 0.4998, 0.8333, 0.5604], ["Si", 0.4995, 0.3337, 0.5604], ["Si", 0.6662, 0.6675, 0.5606], ["Si", 0.8332, 0.0012, 0.5605], ["Si", 0.6662, 0.1673, 0.5605], ["Si", 0.8331, 0.5009, 0.5607], ["Si", 0.9998, 0.8332, 0.5609], ["Si", 0.0001, 0.3335, 0.5613], ["C", 0.1667, 0.5, 0.5466], ["C", 0.3333, 0.8333, 0.5466], ["C", 0.1667, 1.0, 0.5466], ["C", 0.3333, 0.3333, 0.5466], ["C", 0.5, 0.6667, 0.5466], ["C", 0.5, 0.1667, 0.5466], ["C", 0.6667, 0.5, 0.5466], ["C", 0.8333, 0.8333, 0.5466], ["C", 0.6667, 1.0, 0.5466], ["C", 0.8333, 0.3333, 0.5466], ["C", 0.0, 0.6667, 0.5466], ["C", 0.0, 0.1667, 0.5466], ["Si", 0.1667, 0.5, 0.5039], ["Si", 0.3333, 0.8333, 0.5039], ["Si", 0.1667, 1.0, 0.5039], ["Si", 0.3333, 0.3333, 0.5039], ["Si", 0.5, 0.6667, 0.5039], ["Si", 0.5, 0.1667, 0.5039], ["Si", 0.6667, 0.5, 0.5039], ["Si", 0.8333, 0.8333, 0.5039], ["Si", 0.6667, 1.0, 0.5039], ["Si", 0.8333, 0.3333, 0.5039], ["Si", 0.0, 0.6667, 0.5039], ["Si", 0.0, 0.1667, 0.5039], ["C", 0.1667, 0.6667, 0.4897], ["C", 0.3333, 0.0, 0.4897], ["C", 0.1667, 0.1667, 0.4897], ["C", 0.3333, 0.5, 0.4897], ["C", 0.5, 0.8333, 0.4897], ["C", 0.5, 0.3333, 0.4897], ["C", 0.6667, 0.6667, 0.4897], ["C", 0.8333, 0.0, 0.4897], ["C", 0.6667, 0.1667, 0.4897], ["C", 0.8333, 0.5, 0.4897], ["C", 0.0, 0.8333, 0.4897], ["C", 0.0, 0.3333, 0.4897], ["Si", 0.1667, 0.6667, 0.4472], ["Si", 0.3333, 0.0, 0.4472], ["Si", 0.1667, 0.1667, 0.4472], ["Si", 0.3333, 0.5, 0.4472], ["Si", 0.5, 0.8333, 0.4472], ["Si", 0.5, 0.3333, 0.4472], ["Si", 0.6667, 0.6667, 0.4472], ["Si", 0.8333, 0.0, 0.4472], ["Si", 0.6667, 0.1667, 0.4472], ["Si", 0.8333, 0.5, 0.4472], ["Si", 0.0, 0.8333, 0.4472], ["Si", 0.0, 0.3333, 0.4472], ["C", 1.0, 0.5, 0.4331], ["C", 0.1667, 0.8333, 0.4331], ["C", 0.0, 0.0, 0.4331], ["C", 0.1667, 0.3333, 0.4331], ["C", 0.3333, 0.6667, 0.4331], ["C", 0.3333, 0.1667, 0.4331], ["C", 0.5, 0.5, 0.4331], ["C", 0.6667, 0.8333, 0.4331], ["C", 0.5, 1.0, 0.4331], ["C", 0.6667, 0.3333, 0.4331], ["C", 0.8333, 0.6667, 0.4331], ["C", 0.8333, 0.1667, 0.4331], ["Si", 1.0, 0.5, 0.3905], ["Si", 0.1667, 0.8333, 0.3905], ["Si", 0.0, 0.0, 0.3905], ["Si", 0.1667, 0.3333, 0.3905], ["Si", 0.3333, 0.6667, 0.3905], ["Si", 0.3333, 0.1667, 0.3905], ["Si", 0.5, 0.5, 0.3905], ["Si", 0.6667, 0.8333, 0.3905], ["Si", 0.5, 1.0, 0.3905], ["Si", 0.6667, 0.3333, 0.3905], ["Si", 0.8333, 0.6667, 0.3905], ["Si", 0.8333, 0.1667, 0.3905], ["C", 0.1667, 0.6667, 0.3763], ["C", 0.3333, 0.0, 0.3763], ["C", 0.1667, 0.1667, 0.3763], ["C", 0.3333, 0.5, 0.3763], ["C", 0.5, 0.8333, 0.3763], ["C", 0.5, 0.3333, 0.3763], ["C", 0.6667, 0.6667, 0.3763], ["C", 0.8333, 0.0, 0.3763], ["C", 0.6667, 0.1667, 0.3763], ["C", 0.8333, 0.5, 0.3763], ["C", 0.0, 0.8333, 0.3763], ["C", 0.0, 0.3333, 0.3763], ["H", 0.1667, 0.6667, 0.3522], ["H", 0.3333, 0.0, 0.3522], ["H", 0.1667, 0.1667, 0.3522], ["H", 0.3333, 0.5, 0.3522], ["H", 0.5, 0.8333, 0.3522], ["H", 0.5, 0.3333, 0.3522], ["H", 0.6667, 0.6667, 0.3522], ["H", 0.8333, 0.0, 0.3522], ["H", 0.6667, 0.1667, 0.3522], ["H", 0.8333, 0.5, 0.3522], ["H", 0.0, 0.8333, 0.3522], ["H", 0.0, 0.3333, 0.3522], ["Si", 0.0021, 0.4982, 0.9992], ["Si", 0.1623, 0.8302, 0.9993], ["Si", 0.0012, 0.9992, 0.9995], ["Si", 0.1658, 0.3317, 0.0], ["Si", 0.3356, 0.6701, 0.9986], ["Si", 0.3369, 0.167, 0.9994], ["Si", 0.5018, 0.4957, 0.0006], ["Si", 0.6633, 0.8274, 0.9983], ["Si", 0.5061, 0.9991, 0.9984], ["Si", 0.6669, 0.3323, 0.0009], ["Si", 0.8341, 0.6678, 0.0005], ["Si", 0.8363, 0.1675, 0.002], ["C", 0.1669, 0.6656, 0.0133], ["C", 0.3348, 0.9974, 0.0122], ["C", 0.1683, 0.1659, 0.0135], ["C", 0.3344, 0.5003, 0.0127], ["C", 0.5013, 0.8328, 0.0139], ["C", 0.5007, 0.3312, 0.0152], ["C", 0.6663, 0.6645, 0.0144], ["C", 0.8324, 0.9969, 0.0131], ["C", 0.668, 0.1662, 0.0147], ["C", 0.8357, 0.5004, 0.0133], ["C", 0.9996, 0.8335, 0.0149], ["C", 0.0021, 0.3339, 0.0152], ["Si", 0.1667, 0.6665, 0.0562], ["Si", 0.3337, 0.9994, 0.0558], ["Si", 0.1669, 0.1664, 0.0563], ["Si", 0.3335, 0.5004, 0.0561], ["Si", 0.5003, 0.8333, 0.0563], ["Si", 0.5, 0.3329, 0.0571], ["Si", 0.6666, 0.6665, 0.0567], ["Si", 0.8328, 0.9988, 0.0563], ["Si", 0.6664, 0.1662, 0.0569], ["Si", 0.834, 0.5002, 0.0564], ["Si", 0.9999, 0.8335, 0.0568], ["Si", 0.0005, 0.3338, 0.0571], ["C", 0.1667, 0.5, 0.0708], ["C", 0.3333, 0.8333, 0.0708], ["C", 0.1667, 1.0, 0.0708], ["C", 0.3333, 0.3333, 0.0708], ["C", 0.5, 0.6667, 0.0708], ["C", 0.5, 0.1667, 0.0708], ["C", 0.6667, 0.5, 0.0708], ["C", 0.8333, 0.8333, 0.0708], ["C", 0.6667, 1.0, 0.0708], ["C", 0.8333, 0.3333, 0.0708], ["C", 0.0, 0.6667, 0.0708], ["C", 0.0, 0.1667, 0.0708], ["Si", 0.1667, 0.5, 0.1134], ["Si", 0.3333, 0.8333, 0.1134], ["Si", 0.1667, 1.0, 0.1134], ["Si", 0.3333, 0.3333, 0.1134], ["Si", 0.5, 0.6667, 0.1134], ["Si", 0.5, 0.1667, 0.1134], ["Si", 0.6667, 0.5, 0.1134], ["Si", 0.8333, 0.8333, 0.1134], ["Si", 0.6667, 1.0, 0.1134], ["Si", 0.8333, 0.3333, 0.1134], ["Si", 0.0, 0.6667, 0.1134], ["Si", 0.0, 0.1667, 0.1134], ["C", 0.1667, 0.6667, 0.1277], ["C", 0.3333, 0.0, 0.1277], ["C", 0.1667, 0.1667, 0.1277], ["C", 0.3333, 0.5, 0.1277], ["C", 0.5, 0.8333, 0.1277], ["C", 0.5, 0.3333, 0.1277], ["C", 0.6667, 0.6667, 0.1277], ["C", 0.8333, 0.0, 0.1277], ["C", 0.6667, 0.1667, 0.1277], ["C", 0.8333, 0.5, 0.1277], ["C", 0.0, 0.8333, 0.1277], ["C", 0.0, 0.3333, 0.1277], ["Si", 0.1667, 0.6667, 0.1702], ["Si", 0.3333, 0.0, 0.1702], ["Si", 0.1667, 0.1667, 0.1702], ["Si", 0.3333, 0.5, 0.1702], ["Si", 0.5, 0.8333, 0.1702], ["Si", 0.5, 0.3333, 0.1702], ["Si", 0.6667, 0.6667, 0.1702], ["Si", 0.8333, 0.0, 0.1702], ["Si", 0.6667, 0.1667, 0.1702], ["Si", 0.8333, 0.5, 0.1702], ["Si", 0.0, 0.8333, 0.1702], ["Si", 0.0, 0.3333, 0.1702], ["C", 1.0, 0.5, 0.1842], ["C", 0.1667, 0.8333, 0.1842], ["C", 0.0, 0.0, 0.1842], ["C", 0.1667, 0.3333, 0.1842], ["C", 0.3333, 0.6667, 0.1842], ["C", 0.3333, 0.1667, 0.1842], ["C", 0.5, 0.5, 0.1842], ["C", 0.6667, 0.8333, 0.1842], ["C", 0.5, 1.0, 0.1842], ["C", 0.6667, 0.3333, 0.1842], ["C", 0.8333, 0.6667, 0.1842], ["C", 0.8333, 0.1667, 0.1842], ["Si", 1.0, 0.5, 0.2269], ["Si", 0.1667, 0.8333, 0.2269], ["Si", 0.0, 0.0, 0.2269], ["Si", 0.1667, 0.3333, 0.2269], ["Si", 0.3333, 0.6667, 0.2269], ["Si", 0.3333, 0.1667, 0.2269], ["Si", 0.5, 0.5, 0.2269], ["Si", 0.6667, 0.8333, 0.2269], ["Si", 0.5, 1.0, 0.2269], ["Si", 0.6667, 0.3333, 0.2269], ["Si", 0.8333, 0.6667, 0.2269], ["Si", 0.8333, 0.1667, 0.2269], ["C", 0.1667, 0.6667, 0.2411], ["C", 0.3333, 0.0, 0.2411], ["C", 0.1667, 0.1667, 0.2411], ["C", 0.3333, 0.5, 0.2411], ["C", 0.5, 0.8333, 0.2411], ["C", 0.5, 0.3333, 0.2411], ["C", 0.6667, 0.6667, 0.2411], ["C", 0.8333, 0.0, 0.2411], ["C", 0.6667, 0.1667, 0.2411], ["C", 0.8333, 0.5, 0.2411], ["C", 0.0, 0.8333, 0.2411], ["C", 0.0, 0.3333, 0.2411], ["H", 0.1667, 0.6667, 0.2652], ["H", 0.3333, 0.0, 0.2652], ["H", 0.1667, 0.1667, 0.2652], ["H", 0.3333, 0.5, 0.2652], ["H", 0.5, 0.8333, 0.2652], ["H", 0.5, 0.3333, 0.2652], ["H", 0.6667, 0.6667, 0.2652], ["H", 0.8333, 0.0, 0.2652], ["H", 0.6667, 0.1667, 0.2652], ["H", 0.8333, 0.5, 0.2652], ["H", 0.0, 0.8333, 0.2652], ["H", 0.0, 0.3333, 0.2652], ["O", 0.8809, 0.1962, 0.7605], ["Ti", 0.846, 0.3624, 0.7572], ["Ti", 0.9979, 0.8439, 0.9405], ["Ti", 0.2924, 0.9619, 0.8267], ["Ga", 0.5533, 0.7055, 0.7316], ["Ga", 0.6527, 0.6521, 0.941], ["O", 0.0053, 0.9925, 0.9623], ["Ga", 0.487, 0.1937, 0.7678], ["O", 0.1317, 0.8192, 0.963], ["O", 0.9558, 0.6055, 0.8907], ["O", 0.8132, 0.3162, 0.8019], ["Ti", 0.1479, 0.8579, 0.6982], ["Ti", 0.4828, 0.315, 0.9351], ["O", 0.844, 0.1829, 0.9649], ["O", 0.921, 0.0897, 0.811], ["O", 0.5345, 0.8534, 0.7035], ["O", 0.1015, 0.8774, 0.9064], ["O", 0.5918, 0.9043, 0.8972], ["O", 0.0241, 0.5211, 0.7639], ["O", 0.1451, 0.3252, 0.9633], ["Ti", 0.8375, 0.8756, 0.6802], ["O", 0.5154, 0.4851, 0.9637], ["O", 0.011, 0.3321, 0.8442], ["O", 0.5595, 0.4345, 0.8075], ["O", 0.7868, 0.4899, 0.701], ["O", 0.9647, 0.8526, 0.7056], ["O", 0.6727, 0.6843, 0.7011], ["O", 0.355, 0.8906, 0.9079], ["O", 0.8095, 0.7736, 0.9127], ["O", 0.3422, 0.1793, 0.6538], ["Ga", 0.4605, 0.1806, 0.6847], ["O", 0.8057, 0.6741, 0.6541], ["O", 0.7276, 0.8327, 0.7509], ["Ga", 0.7342, 0.8568, 0.8856], ["O", 0.8335, 0.6803, 0.9633], ["O", 0.9694, 0.4814, 0.6547], ["Ga", 0.9761, 0.1999, 0.7224], ["O", 0.664, 0.3578, 0.7573], ["O", 0.1784, 0.3388, 0.6555], ["O", 0.6556, 0.492, 0.9168], ["O", 0.0956, 0.3407, 0.9026], ["O", 0.4995, 0.1328, 0.8068], ["O", 0.4898, 0.531, 0.7544], ["Ti", 0.6536, 0.0266, 0.6805], ["O", 0.5478, 0.186, 0.9144], ["Ti", 0.9855, 0.2741, 0.8059], ["Ti", 0.6613, 0.2676, 0.8314], ["O", 0.8766, 0.0439, 0.8768], ["O", 0.1069, 0.8233, 0.7464], ["Ti", 0.6551, 0.5266, 0.6817], ["O", 0.626, 0.937, 0.7942], ["O", 0.1512, 0.8322, 0.6564], ["O", 0.6827, 0.8663, 0.6537], ["O", 0.1776, 0.2906, 0.7192], ["O", 0.9906, 0.0121, 0.7607], ["O", 0.1894, 0.8039, 0.852], ["Ga", 0.6791, 0.1783, 0.9442], ["O", 0.5012, 0.0489, 0.7493], ["O", 0.2847, 0.8433, 0.7927], ["Ti", 0.7769, 0.5813, 0.8863], ["O", 0.6475, 0.8039, 0.9619], ["O", 0.8319, 0.2506, 0.9144], ["Ti", 0.5148, 0.0398, 0.8886], ["O", 0.1643, 0.3106, 0.7851], ["Ti", 0.9131, 0.2232, 0.8784], ["Ga", 0.8034, 0.9932, 0.7768], ["Ti", 0.8235, 0.3641, 0.6811], ["Ga", 0.6469, 0.5229, 0.7725], ["Ti", 0.1557, 0.7515, 0.8904], ["O", 0.1876, 0.7049, 0.7101], ["O", 0.3836, 0.4802, 0.8586], ["Ga", 0.5572, 0.5131, 0.8434], ["O", 0.3404, 0.6887, 0.9621], ["O", 0.5347, 0.0053, 0.9618], ["Ga", 0.3219, 0.38, 0.6829], ["O", 0.6323, 0.1754, 0.6959], ["O", 0.3696, 0.5584, 0.7048], ["O", 0.3248, 0.2089, 0.7636], ["O", 0.4758, 0.3563, 0.6998], ["O", 0.8325, 0.6528, 0.7683], ["O", 0.6591, 0.3226, 0.964], ["O", 0.7105, 0.1783, 0.8589], ["Ti", 0.0072, 0.3368, 0.9407], ["O", 0.837, 0.0341, 0.7009], ["O", 0.5071, 0.9973, 0.6531], ["Ti", 0.4195, 0.7624, 0.9247], ["Ti", 0.3159, 0.4727, 0.8955], ["O", 0.4962, 0.5017, 0.6532], ["Ga", 0.9104, 0.8188, 0.7473], ["Ti", 0.1747, 0.7081, 0.7557], ["O", 0.3764, 0.7359, 0.752], ["Ti", 0.4697, 0.909, 0.7749], ["O", 0.7011, 0.6888, 0.861], ["O", 0.6619, 0.3517, 0.6533], ["O", 0.9781, 0.9849, 0.6533], ["O", 0.2575, 0.631, 0.9015], ["O", 0.3312, 0.6785, 0.6534], ["O", 0.9103, 0.3356, 0.7153], ["Ga", 0.3044, 0.3686, 0.7525], ["O", 0.3554, 0.1862, 0.9628], ["O", 0.6767, 0.4261, 0.8573], ["O", 0.809, 0.1771, 0.6544], ["O", 0.3069, 0.0197, 0.703], ["Ga", 0.1451, 0.1195, 0.786], ["O", 0.4212, 0.065, 0.8586], ["O", 0.4853, 0.6299, 0.9147], ["Ti", 0.3498, 0.7067, 0.6932], ["O", 0.3606, 0.3373, 0.9115], ["O", 0.1829, 0.0348, 0.8171], ["O", 0.0056, 0.4836, 0.9619]]}, "structure_after_r2scan": {"lattice_angstrom": [[9.228, 5.328, 0.0], [-9.228, 5.328, 0.0], [0.0, 0.0, 44.389]], "sites_fractional": [["Si", 0.995, 0.4987, 0.618], ["Si", 0.1628, 0.8333, 0.6196], ["Si", 0.9976, 0.0006, 0.6168], ["Si", 0.1677, 0.3346, 0.6191], ["Si", 0.3315, 0.6677, 0.6162], ["Si", 0.3338, 0.1685, 0.6177], ["Si", 0.4975, 0.5019, 0.6165], ["Si", 0.6671, 0.8387, 0.6169], ["Si", 0.4984, 0.9997, 0.6165], ["Si", 0.663, 0.3368, 0.6162], ["Si", 0.8283, 0.6691, 0.6174], ["Si", 0.8301, 0.1703, 0.6176], ["C", 0.1627, 0.6669, 0.6044], ["C", 0.3304, 0.999, 0.6043], ["C", 0.1658, 0.1673, 0.6041], ["C", 0.3309, 0.5008, 0.6032], ["C", 0.4991, 0.8342, 0.6028], ["C", 0.4976, 0.3352, 0.6024], ["C", 0.664, 0.6699, 0.603], ["C", 0.833, 0.0048, 0.6031], ["C", 0.6639, 0.1691, 0.603], ["C", 0.8314, 0.5031, 0.6033], ["C", 0.998, 0.8334, 0.6038], ["C", 0.9999, 0.3343, 0.6044], ["Si", 0.1654, 0.6666, 0.5612], ["Si", 0.3324, 0.9994, 0.5612], ["Si", 0.1665, 0.1668, 0.5611], ["Si", 0.3327, 0.4998, 0.5607], ["Si", 0.5001, 0.8333, 0.5604], ["Si", 0.4995, 0.3335, 0.5604], ["Si", 0.6661, 0.6673, 0.5606], ["Si", 0.8334, 0.0011, 0.5606], ["Si", 0.6662, 0.1671, 0.5606], ["Si", 0.8331, 0.5008, 0.5607], ["Si", 0.9999, 0.833, 0.561], ["Si", 0.0002, 0.3332, 0.5612], ["C", 0.1667, 0.5, 0.5466], ["C", 0.3333, 0.8333, 0.5466], ["C", 0.1667, 1.0, 0.5466], ["C", 0.3333, 0.3333, 0.5466], ["C", 0.5, 0.6667, 0.5466], ["C", 0.5, 0.1667, 0.5466], ["C", 0.6667, 0.5, 0.5466], ["C", 0.8333, 0.8333, 0.5466], ["C", 0.6667, 1.0, 0.5466], ["C", 0.8333, 0.3333, 0.5466], ["C", 0.0, 0.6667, 0.5466], ["C", 0.0, 0.1667, 0.5466], ["Si", 0.1667, 0.5, 0.5039], ["Si", 0.3333, 0.8333, 0.5039], ["Si", 0.1667, 1.0, 0.5039], ["Si", 0.3333, 0.3333, 0.5039], ["Si", 0.5, 0.6667, 0.5039], ["Si", 0.5, 0.1667, 0.5039], ["Si", 0.6667, 0.5, 0.5039], ["Si", 0.8333, 0.8333, 0.5039], ["Si", 0.6667, 1.0, 0.5039], ["Si", 0.8333, 0.3333, 0.5039], ["Si", 0.0, 0.6667, 0.5039], ["Si", 0.0, 0.1667, 0.5039], ["C", 0.1667, 0.6667, 0.4897], ["C", 0.3333, 0.0, 0.4897], ["C", 0.1667, 0.1667, 0.4897], ["C", 0.3333, 0.5, 0.4897], ["C", 0.5, 0.8333, 0.4897], ["C", 0.5, 0.3333, 0.4897], ["C", 0.6667, 0.6667, 0.4897], ["C", 0.8333, 0.0, 0.4897], ["C", 0.6667, 0.1667, 0.4897], ["C", 0.8333, 0.5, 0.4897], ["C", 0.0, 0.8333, 0.4897], ["C", 0.0, 0.3333, 0.4897], ["Si", 0.1667, 0.6667, 0.4472], ["Si", 0.3333, 0.0, 0.4472], ["Si", 0.1667, 0.1667, 0.4472], ["Si", 0.3333, 0.5, 0.4472], ["Si", 0.5, 0.8333, 0.4472], ["Si", 0.5, 0.3333, 0.4472], ["Si", 0.6667, 0.6667, 0.4472], ["Si", 0.8333, 0.0, 0.4472], ["Si", 0.6667, 0.1667, 0.4472], ["Si", 0.8333, 0.5, 0.4472], ["Si", 0.0, 0.8333, 0.4472], ["Si", 0.0, 0.3333, 0.4472], ["C", 1.0, 0.5, 0.4331], ["C", 0.1667, 0.8333, 0.4331], ["C", 0.0, 0.0, 0.4331], ["C", 0.1667, 0.3333, 0.4331], ["C", 0.3333, 0.6667, 0.4331], ["C", 0.3333, 0.1667, 0.4331], ["C", 0.5, 0.5, 0.4331], ["C", 0.6667, 0.8333, 0.4331], ["C", 0.5, 1.0, 0.4331], ["C", 0.6667, 0.3333, 0.4331], ["C", 0.8333, 0.6667, 0.4331], ["C", 0.8333, 0.1667, 0.4331], ["Si", 1.0, 0.5, 0.3905], ["Si", 0.1667, 0.8333, 0.3905], ["Si", 0.0, 0.0, 0.3905], ["Si", 0.1667, 0.3333, 0.3905], ["Si", 0.3333, 0.6667, 0.3905], ["Si", 0.3333, 0.1667, 0.3905], ["Si", 0.5, 0.5, 0.3905], ["Si", 0.6667, 0.8333, 0.3905], ["Si", 0.5, 1.0, 0.3905], ["Si", 0.6667, 0.3333, 0.3905], ["Si", 0.8333, 0.6667, 0.3905], ["Si", 0.8333, 0.1667, 0.3905], ["C", 0.1667, 0.6667, 0.3763], ["C", 0.3333, 0.0, 0.3763], ["C", 0.1667, 0.1667, 0.3763], ["C", 0.3333, 0.5, 0.3763], ["C", 0.5, 0.8333, 0.3763], ["C", 0.5, 0.3333, 0.3763], ["C", 0.6667, 0.6667, 0.3763], ["C", 0.8333, 0.0, 0.3763], ["C", 0.6667, 0.1667, 0.3763], ["C", 0.8333, 0.5, 0.3763], ["C", 0.0, 0.8333, 0.3763], ["C", 0.0, 0.3333, 0.3763], ["H", 0.1667, 0.6667, 0.3522], ["H", 0.3333, 0.0, 0.3522], ["H", 0.1667, 0.1667, 0.3522], ["H", 0.3333, 0.5, 0.3522], ["H", 0.5, 0.8333, 0.3522], ["H", 0.5, 0.3333, 0.3522], ["H", 0.6667, 0.6667, 0.3522], ["H", 0.8333, 0.0, 0.3522], ["H", 0.6667, 0.1667, 0.3522], ["H", 0.8333, 0.5, 0.3522], ["H", 0.0, 0.8333, 0.3522], ["H", 0.0, 0.3333, 0.3522], ["Si", 0.0026, 0.4973, 0.9994], ["Si", 0.1634, 0.8295, 0.9996], ["Si", 0.0018, 0.9981, 0.9997], ["Si", 0.1663, 0.3309, 0.0002], ["Si", 0.3361, 0.669, 0.999], ["Si", 0.3374, 0.1663, 0.9998], ["Si", 0.5026, 0.4947, 0.0007], ["Si", 0.6633, 0.8262, 0.9983], ["Si", 0.5071, 0.9986, 0.9986], ["Si", 0.6674, 0.3313, 0.0011], ["Si", 0.835, 0.667, 0.0007], ["Si", 0.8372, 0.1669, 0.002], ["C", 0.1676, 0.6649, 0.0133], ["C", 0.3356, 0.9969, 0.0121], ["C", 0.1688, 0.1652, 0.0134], ["C", 0.3352, 0.4994, 0.0126], ["C", 0.5019, 0.8321, 0.0139], ["C", 0.5013, 0.3304, 0.0153], ["C", 0.667, 0.6637, 0.0144], ["C", 0.8329, 0.9961, 0.0129], ["C", 0.6691, 0.1658, 0.0148], ["C", 0.8361, 0.4995, 0.0133], ["C", 0.0006, 0.8328, 0.015], ["C", 0.0027, 0.3332, 0.0153], ["Si", 0.1667, 0.6663, 0.0563], ["Si", 0.3338, 0.9992, 0.0558], ["Si", 0.1669, 0.1662, 0.0564], ["Si", 0.3336, 0.5001, 0.0561], ["Si", 0.5004, 0.8332, 0.0563], ["Si", 0.5001, 0.3327, 0.0571], ["Si", 0.6666, 0.6663, 0.0567], ["Si", 0.8328, 0.9986, 0.0562], ["Si", 0.6666, 0.1662, 0.0569], ["Si", 0.8341, 0.5, 0.0564], ["Si", 1.0, 0.8334, 0.0569], ["Si", 0.0005, 0.3337, 0.0572], ["C", 0.1667, 0.5, 0.0708], ["C", 0.3333, 0.8333, 0.0708], ["C", 0.1667, 1.0, 0.0708], ["C", 0.3333, 0.3333, 0.0708], ["C", 0.5, 0.6667, 0.0708], ["C", 0.5, 0.1667, 0.0708], ["C", 0.6667, 0.5, 0.0708], ["C", 0.8333, 0.8333, 0.0708], ["C", 0.6667, 1.0, 0.0708], ["C", 0.8333, 0.3333, 0.0708], ["C", 0.0, 0.6667, 0.0708], ["C", 0.0, 0.1667, 0.0708], ["Si", 0.1667, 0.5, 0.1134], ["Si", 0.3333, 0.8333, 0.1134], ["Si", 0.1667, 1.0, 0.1134], ["Si", 0.3333, 0.3333, 0.1134], ["Si", 0.5, 0.6667, 0.1134], ["Si", 0.5, 0.1667, 0.1134], ["Si", 0.6667, 0.5, 0.1134], ["Si", 0.8333, 0.8333, 0.1134], ["Si", 0.6667, 1.0, 0.1134], ["Si", 0.8333, 0.3333, 0.1134], ["Si", 0.0, 0.6667, 0.1134], ["Si", 0.0, 0.1667, 0.1134], ["C", 0.1667, 0.6667, 0.1277], ["C", 0.3333, 0.0, 0.1277], ["C", 0.1667, 0.1667, 0.1277], ["C", 0.3333, 0.5, 0.1277], ["C", 0.5, 0.8333, 0.1277], ["C", 0.5, 0.3333, 0.1277], ["C", 0.6667, 0.6667, 0.1277], ["C", 0.8333, 0.0, 0.1277], ["C", 0.6667, 0.1667, 0.1277], ["C", 0.8333, 0.5, 0.1277], ["C", 0.0, 0.8333, 0.1277], ["C", 0.0, 0.3333, 0.1277], ["Si", 0.1667, 0.6667, 0.1702], ["Si", 0.3333, 0.0, 0.1702], ["Si", 0.1667, 0.1667, 0.1702], ["Si", 0.3333, 0.5, 0.1702], ["Si", 0.5, 0.8333, 0.1702], ["Si", 0.5, 0.3333, 0.1702], ["Si", 0.6667, 0.6667, 0.1702], ["Si", 0.8333, 0.0, 0.1702], ["Si", 0.6667, 0.1667, 0.1702], ["Si", 0.8333, 0.5, 0.1702], ["Si", 0.0, 0.8333, 0.1702], ["Si", 0.0, 0.3333, 0.1702], ["C", 1.0, 0.5, 0.1842], ["C", 0.1667, 0.8333, 0.1842], ["C", 0.0, 0.0, 0.1842], ["C", 0.1667, 0.3333, 0.1842], ["C", 0.3333, 0.6667, 0.1842], ["C", 0.3333, 0.1667, 0.1842], ["C", 0.5, 0.5, 0.1842], ["C", 0.6667, 0.8333, 0.1842], ["C", 0.5, 1.0, 0.1842], ["C", 0.6667, 0.3333, 0.1842], ["C", 0.8333, 0.6667, 0.1842], ["C", 0.8333, 0.1667, 0.1842], ["Si", 1.0, 0.5, 0.2269], ["Si", 0.1667, 0.8333, 0.2269], ["Si", 0.0, 0.0, 0.2269], ["Si", 0.1667, 0.3333, 0.2269], ["Si", 0.3333, 0.6667, 0.2269], ["Si", 0.3333, 0.1667, 0.2269], ["Si", 0.5, 0.5, 0.2269], ["Si", 0.6667, 0.8333, 0.2269], ["Si", 0.5, 1.0, 0.2269], ["Si", 0.6667, 0.3333, 0.2269], ["Si", 0.8333, 0.6667, 0.2269], ["Si", 0.8333, 0.1667, 0.2269], ["C", 0.1667, 0.6667, 0.2411], ["C", 0.3333, 0.0, 0.2411], ["C", 0.1667, 0.1667, 0.2411], ["C", 0.3333, 0.5, 0.2411], ["C", 0.5, 0.8333, 0.2411], ["C", 0.5, 0.3333, 0.2411], ["C", 0.6667, 0.6667, 0.2411], ["C", 0.8333, 0.0, 0.2411], ["C", 0.6667, 0.1667, 0.2411], ["C", 0.8333, 0.5, 0.2411], ["C", 0.0, 0.8333, 0.2411], ["C", 0.0, 0.3333, 0.2411], ["H", 0.1667, 0.6667, 0.2652], ["H", 0.3333, 0.0, 0.2652], ["H", 0.1667, 0.1667, 0.2652], ["H", 0.3333, 0.5, 0.2652], ["H", 0.5, 0.8333, 0.2652], ["H", 0.5, 0.3333, 0.2652], ["H", 0.6667, 0.6667, 0.2652], ["H", 0.8333, 0.0, 0.2652], ["H", 0.6667, 0.1667, 0.2652], ["H", 0.8333, 0.5, 0.2652], ["H", 0.0, 0.8333, 0.2652], ["H", 0.0, 0.3333, 0.2652], ["O", 0.8906, 0.1907, 0.7602], ["Ti", 0.8561, 0.3585, 0.7571], ["Ti", 0.0014, 0.8428, 0.9409], ["Ti", 0.2976, 0.9485, 0.8275], ["Ga", 0.552, 0.6935, 0.7336], ["Ga", 0.6566, 0.6503, 0.9413], ["O", 0.0061, 0.9902, 0.9623], ["Ga", 0.4933, 0.1768, 0.7678], ["O", 0.1333, 0.8173, 0.9632], ["O", 0.9599, 0.6007, 0.8925], ["O", 0.8267, 0.3146, 0.8015], ["Ti", 0.1523, 0.8547, 0.6982], ["Ti", 0.4853, 0.312, 0.9358], ["O", 0.8461, 0.184, 0.9648], ["O", 0.9266, 0.086, 0.8122], ["O", 0.5379, 0.852, 0.7033], ["O", 0.1061, 0.8734, 0.9065], ["O", 0.5947, 0.8988, 0.8968], ["O", 0.0379, 0.5175, 0.7637], ["O", 0.1461, 0.3245, 0.9634], ["Ti", 0.8395, 0.871, 0.6799], ["O", 0.5187, 0.4831, 0.9638], ["O", 0.0216, 0.3297, 0.8441], ["O", 0.5774, 0.4256, 0.8083], ["O", 0.7881, 0.4869, 0.7011], ["O", 0.9683, 0.8475, 0.7062], ["O", 0.6732, 0.6798, 0.7021], ["O", 0.3597, 0.885, 0.9088], ["O", 0.8127, 0.7713, 0.9127], ["O", 0.3424, 0.1775, 0.6542], ["Ga", 0.4621, 0.1778, 0.6846], ["O", 0.8069, 0.6731, 0.6544], ["O", 0.7296, 0.8223, 0.7522], ["Ga", 0.7384, 0.853, 0.8851], ["O", 0.8358, 0.6807, 0.9635], ["O", 0.9704, 0.4808, 0.6548], ["Ga", 0.9793, 0.1975, 0.7211], ["O", 0.669, 0.342, 0.7571], ["O", 0.1786, 0.3379, 0.6557], ["O", 0.6598, 0.4894, 0.9173], ["O", 0.0967, 0.3373, 0.9026], ["O", 0.5109, 0.1286, 0.8076], ["O", 0.4923, 0.515, 0.755], ["Ti", 0.6541, 0.0235, 0.6804], ["O", 0.5481, 0.1821, 0.9146], ["Ti", 0.9961, 0.2693, 0.8062], ["Ti", 0.6722, 0.2705, 0.8303], ["O", 0.8802, 0.0421, 0.8773], ["O", 0.111, 0.8138, 0.7475], ["Ti", 0.6574, 0.5252, 0.6817], ["O", 0.6379, 0.9301, 0.7966], ["O", 0.1539, 0.8296, 0.6569], ["O", 0.6839, 0.8629, 0.654], ["O", 0.18, 0.2807, 0.7191], ["O", 0.9927, 0.9931, 0.7637], ["O", 0.1923, 0.7924, 0.8524], ["Ga", 0.682, 0.1777, 0.9443], ["O", 0.5082, 0.0312, 0.7502], ["O", 0.2955, 0.8318, 0.7933], ["Ti", 0.7826, 0.5792, 0.8871], ["O", 0.6456, 0.7999, 0.9618], ["O", 0.8337, 0.2488, 0.9138], ["Ti", 0.5192, 0.0342, 0.8894], ["O", 0.1736, 0.2973, 0.7853], ["Ti", 0.9172, 0.2217, 0.8784], ["Ga", 0.8129, 0.9865, 0.7777], ["Ti", 0.824, 0.3616, 0.6804], ["Ga", 0.6497, 0.5053, 0.7718], ["Ti", 0.16, 0.7473, 0.8915], ["O", 0.2035, 0.709, 0.711], ["O", 0.3919, 0.4755, 0.8585], ["Ga", 0.5659, 0.507, 0.8436], ["O", 0.3403, 0.6844, 0.9623], ["O", 0.5381, 0.0056, 0.9621], ["Ga", 0.3249, 0.3759, 0.682], ["O", 0.6328, 0.1727, 0.6964], ["O", 0.3727, 0.5522, 0.705], ["O", 0.3316, 0.1941, 0.7633], ["O", 0.4784, 0.3532, 0.6999], ["O", 0.8344, 0.6346, 0.7662], ["O", 0.6594, 0.3205, 0.9641], ["O", 0.7168, 0.1803, 0.8582], ["Ti", 0.0102, 0.3375, 0.9408], ["O", 0.8391, 0.029, 0.7012], ["O", 0.5072, 0.9951, 0.6535], ["Ti", 0.4223, 0.7555, 0.9254], ["Ti", 0.3203, 0.4676, 0.8952], ["O", 0.4975, 0.5, 0.6535], ["Ga", 0.9097, 0.8058, 0.7474], ["Ti", 0.1849, 0.7042, 0.7556], ["O", 0.395, 0.7244, 0.7533], ["Ti", 0.4814, 0.8947, 0.7763], ["O", 0.7063, 0.6852, 0.861], ["O", 0.6625, 0.3485, 0.6535], ["O", 0.9802, 0.9827, 0.6537], ["O", 0.2601, 0.6248, 0.9022], ["O", 0.3328, 0.6742, 0.653], ["O", 0.9127, 0.332, 0.7153], ["Ga", 0.3082, 0.3522, 0.752], ["O", 0.3563, 0.1847, 0.9631], ["O", 0.6846, 0.4237, 0.8585], ["O", 0.8108, 0.176, 0.6548], ["O", 0.3084, 0.0182, 0.7038], ["Ga", 0.1542, 0.1078, 0.7864], ["O", 0.4231, 0.0519, 0.8591], ["O", 0.4881, 0.6239, 0.9146], ["Ti", 0.3584, 0.7028, 0.6922], ["O", 0.363, 0.3344, 0.9117], ["O", 0.1906, 0.0238, 0.8177], ["O", 0.0064, 0.4827, 0.962]]}, "definitions": "The barrier for holes is the channel's valence edge less the insulator's, and that for electrons is the insulator's conduction edge less the channel's. By our own rule, the glass's valence edge passes over one filled level for every 20 anions, which in oxides usually puts it 0.2 to 0.7 eV under the highest, and with nitrogen can put it further. Its conduction edge passes over up to as many empty levels that are spread over fewer than ten atoms.", "run_times": ["r²SCAN and HSE06 on the channel's crystal (8 atoms): 8 s on 16 vCPUs (Intel Xeon).", "melt, quench and vibrations of the glass with PET-MAD, 6 runs (112 atoms): 2,426 to 2,593 s each on 4 vCPUs (AMD EPYC).", "r²SCAN relaxation of the glass in the DFT code, 6 runs (112 atoms): 169 to 519 s each on 16 vCPUs (AMD EPYC).", "levels of the glass in the DFT code, once with HSE06 and twice with dielectric-dependent PBE0, 6 runs (112 atoms): 354 to 638 s each on 16 vCPUs (AMD EPYC).", "melt and quench of the insulator on the channel with PET-MAD, 10 runs (278 atoms): 991 to 1,732 s each on 16 vCPUs (AMD EPYC, Intel Xeon).", "r²SCAN relaxation of the stack in the DFT code, 10 runs (374 atoms): 245 to 573 s each on 16 vCPUs (Intel Xeon)."]}